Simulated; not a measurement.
{"formula": "Bi4Te3Se3", "space_group": "Cm", "property": "spin–orbit splittings at the band edges", "method": {"name": "r²SCAN with spin–orbit coupling", "program": "dft", "known_error": "In our tests on 11 semiconductors with no atom heavier than tellurium, r²SCAN's split-off energies were typically 5% under the measured ones (in Carrier and Wei, arXiv:cond-mat/0403409), while its gaps are usually too narrow, and its spin splittings have had only one test against measurement (Sakano et al., arXiv:1205.3005)."}, "notes": ["The bands, and so the gap, were made self-consistent with spin–orbit coupling, with no atom moved.", "Coordinates of k are in the reciprocal axes of the conventional cell.", "The remaining notes are on the crystal's structure and ground state.", "The ground state's two gaps alone don't show whether spin–orbit coupling has inverted the bands.", "Without spin–orbit coupling, the gap in r²SCAN+rVV10 of a compound of Pb, Bi or Po can be far wider than the real one, as it is in PbTe and Bi₂Te₃.", "With spin–orbit coupling a gap in r²SCAN+rVV10 is usually too narrow, unless the bands are inverted, so it needn't be nearer the real one than the gap without."], "caution": "Some of these results are doubtful; see the notes after them.", "values": {"r²SCAN_gap_without_the_coupling_eV": 0.51, "r²SCAN_gap_with_the_coupling_eV": 0.18, "valence_top_at": "near k = (0.21, 0, −0.07)", "conduction_bottom_at": "near k = (0.25, 0, −0.03)", "valence_spin_splitting_meV": 41, "conduction_spin_splitting_meV": 68, "conduction_spin_splitting_coefficient_α_eV_Å": 1.1}, "structure": {"cell": {"a": 20.549, "b": 4.264, "c": 7.378, "beta": 96.98}, "sites": [["Bi", "2a", 0, 0, 0], ["Bi", "2a", 0.1828, 0, 0.3901], ["Bi", "2a", 0.4979, 0, 0.4997], ["Bi", "2a", 0.6821, 0, 0.8997], ["Te", "2a", 0.4124, 0, 0.8071], ["Te", "2a", 0.7687, 0, 0.5904], ["Te", "2a", 0.9117, 0, 0.3011], ["Se", "2a", 0.092, 0, 0.6976], ["Se", "2a", 0.2568, 0, 0.0873], ["Se", "2a", 0.5904, 0, 0.1982]], "relaxed_in": "r²SCAN+rVV10", "starting_structure": "a calculated one from the Alexandria database"}, "ground_state": {"method": "r²SCAN+rVV10", "program": "dft", "energy_above_hull_meV_per_atom": 1, "magnetic_order": "none"}, "notes_on_the_results": {"notes": ["In so narrow a gap the coupling may have inverted the bands, which this calculation doesn't check.", "Without the coupling, neither edge is a threefold level that lies clear of the other bands, so no split-off energy is given.", "Spins at the valence edge: the band's two branches lie 41 meV apart. The edge lies 0.084 Å⁻¹ from Γ, where time reversal makes them meet, and 47 meV higher than the band there. That is more than the splitting, so the edge has been moved by something else, and no linear coefficient describes it. Close to Γ the band's branches part by 2αk, with α of 0.72 eV Å along [0 1 0], 0.58 roughly along [0 0 1], and next to nothing at right angles to both, which doesn't count as the edge's.", "Spins at the conduction edge: the band's two branches lie 68 meV apart. The edge lies 0.078 Å⁻¹ from Γ, where time reversal makes them meet, and 24 meV lower than the band there. Near Γ they part by 2αk, with a linear coefficient α of 1.15 eV Å across [2 0 1] and next to nothing along it. The edge's offset is partly in a direction with less splitting, and parts the levels only as 0.032 Å⁻¹ would at the largest α. The spins circle round the point at right angles to k, in Rashba's pattern. Their component along any one axis makes up at most 51% of their squared length, with each direction of k weighted by its splitting squared. Rashba's pattern makes up 100% of the spins' squared length, with the same weights."]}, "run_times": {"this_property": ["r²SCAN single point, 2 runs (10 atoms): 12 s (36 k-points) and 26 s (135 k-points) on 4 vCPUs (AMD EPYC).", "r²SCAN single point with band energies (10 atoms, 100 k-points, bands at 127 k-points): 24 s on 16 vCPUs (AMD EPYC).", "r²SCAN single point with band energies (10 atoms, 100 k-points, bands at 5 k-points): 21 s on 4 vCPUs (AMD EPYC).", "r²SCAN+SOC single point with band energies (10 atoms, 60 k-points, with a search for the band edges over many further k-points): 64 s on 16 vCPUs (AMD EPYC).", "Together these used 27 vCPU-minutes."]}}